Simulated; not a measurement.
{"series": "dissociative adsorption, as the site changes (reaction: Si₂H₆(g) → SiH₃* + SiH₃*; crystal: InP; face: (110); cover of the other sites: none)", "what_changes": "the site", "about": "These values are gathered from the members' own records, and the series may have further members that aren't given here. A pair of members is compared in the methods that have both. The methods disagree on it if two put it in opposite orders, each by more than any stated margin, and it's otherwise too close to tell if one is within that margin. Signs are counted likewise. A percentage is null where the mean size is within the margin. Agreement between methods doesn't show that they're right.", "quantities": [{"quantity": "the adsorption energy, in eV", "methods_and_checks": ["Plane-wave PAW DFT on slabs in VASP 6.6.1, with no zero-point terms. A learned potential proposed the structures, r²SCAN+rVV10 converged them, and any other method is a single point on those. This sort of step missed our check against measurements. Against 3 measured activation energies of hydrides' and HCl's sticking on Si(001) and Ge(001), with zero-point terms added and the lowest of our mechanisms for each, r²SCAN+rVV10 was off by 0.33 eV on average (98% of their mean size), and too low in each. On the same structures the error was 0.26 eV (77%) in HSE06-D3(BJ), 0.21 eV (62%) in rev-vdW-DF2, 0.19 eV (57%) in RPBE. An apparent activation energy of sticking is only a rough measure of the saddle's energy from the gas. These checks, and any counts of repeated searches, are from calculations in our DFT code, another code. On our DFT code's structures for 81 cases, VASP's barriers and energies differed from that code's by a mean 0.016 eV in r²SCAN+rVV10 (1.4% of their mean size), by 0.009 eV or less in HSE06-D3(BJ) and RPBE (under 1%), and by 0.031 eV in rev-vdW-DF2 (3%). In the 38 quickest of 64 cases that were repeated whole, r²SCAN+rVV10's values differed by a median 0.013 eV (1%). But three of those searches ended with another path or site, and had values up to fourfold, or 1.5 eV, apart. RPBE has no dispersion term, so can put a state that dispersion binds, as it does a large adsorbed molecule, far too high. The methods' agreement is therefore also counted without it."], "members": [{"member": "at two bonded surface atoms (bare In and bare P)", "r²SCAN+rVV10": -0.63, "HSE06-D3(BJ)": -0.81, "rev-vdW-DF2": -0.58, "RPBE": 0.2}, {"member": "at two top atoms that face each other across a trough (bare In and bare P)", "r²SCAN+rVV10": -0.63, "HSE06-D3(BJ)": -0.81, "rev-vdW-DF2": -0.58, "RPBE": 0.2}], "agreement": {"margin": 0.03, "all methods but RPBE": {"on_each_member's_sign": {"agree": 2, "disagree": 0}, "on_each_pair's_order": {"agree": 0, "disagree": 0, "too_close_to_tell": 1}}, "all methods": {"on_each_member's_sign": {"agree": 0, "disagree": 2}, "on_each_pair's_order": {"agree": 0, "disagree": 0, "too_close_to_tell": 1}}, "HSE06-D3(BJ) against r²SCAN+rVV10": {"on_each_member's_sign": {"agree": 2, "disagree": 0}, "on_each_pair's_order": {"agree": 0, "disagree": 0, "too_close_to_tell": 1}, "mean_difference": -0.18, "mean_absolute_difference_as_percent_of_the_mean_size": 28.6, "mean_absolute_difference_in_changes_between_members_as_percent_of_their_mean_size": null}, "rev-vdW-DF2 against r²SCAN+rVV10": {"on_each_member's_sign": {"agree": 2, "disagree": 0}, "on_each_pair's_order": {"agree": 0, "disagree": 0, "too_close_to_tell": 1}, "mean_difference": 0.05, "mean_absolute_difference_as_percent_of_the_mean_size": 7.9, "mean_absolute_difference_in_changes_between_members_as_percent_of_their_mean_size": null}, "RPBE against r²SCAN+rVV10": {"on_each_member's_sign": {"agree": 0, "disagree": 2}, "on_each_pair's_order": {"agree": 0, "disagree": 0, "too_close_to_tell": 1}, "mean_difference": 0.83, "mean_absolute_difference_as_percent_of_the_mean_size": 131.7, "mean_absolute_difference_in_changes_between_members_as_percent_of_their_mean_size": null}}}, {"quantity": "the reaction energy, in eV", "methods_and_checks": ["Plane-wave PAW DFT on slabs in VASP 6.6.1, with no zero-point terms. A learned potential proposed the structures, r²SCAN+rVV10 converged them, and any other method is a single point on those. This sort of step missed our check against measurements. Against 3 measured activation energies of hydrides' and HCl's sticking on Si(001) and Ge(001), with zero-point terms added and the lowest of our mechanisms for each, r²SCAN+rVV10 was off by 0.33 eV on average (98% of their mean size), and too low in each. On the same structures the error was 0.26 eV (77%) in HSE06-D3(BJ), 0.21 eV (62%) in rev-vdW-DF2, 0.19 eV (57%) in RPBE. An apparent activation energy of sticking is only a rough measure of the saddle's energy from the gas. These checks, and any counts of repeated searches, are from calculations in our DFT code, another code. On our DFT code's structures for 81 cases, VASP's barriers and energies differed from that code's by a mean 0.016 eV in r²SCAN+rVV10 (1.4% of their mean size), by 0.009 eV or less in HSE06-D3(BJ) and RPBE (under 1%), and by 0.031 eV in rev-vdW-DF2 (3%). In the 38 quickest of 64 cases that were repeated whole, r²SCAN+rVV10's values differed by a median 0.013 eV (1%). But three of those searches ended with another path or site, and had values up to fourfold, or 1.5 eV, apart. RPBE has no dispersion term, so can put a state that dispersion binds, as it does a large adsorbed molecule, far too high. The methods' agreement is therefore also counted without it."], "members": [{"member": "at two bonded surface atoms (bare In and bare P)", "r²SCAN+rVV10": -1.21, "HSE06-D3(BJ)": -1.46, "rev-vdW-DF2": -1.13, "RPBE": -0.33}, {"member": "at two top atoms that face each other across a trough (bare In and bare P)", "r²SCAN+rVV10": -0.64, "HSE06-D3(BJ)": -0.86, "rev-vdW-DF2": -0.58, "RPBE": 0.18}], "agreement": {"margin": 0.03, "all methods but RPBE": {"on_each_member's_sign": {"agree": 2, "disagree": 0}, "on_each_pair's_order": {"agree": 1, "disagree": 0}}, "all methods": {"on_each_member's_sign": {"agree": 1, "disagree": 1}, "on_each_pair's_order": {"agree": 1, "disagree": 0}}, "HSE06-D3(BJ) against r²SCAN+rVV10": {"on_each_member's_sign": {"agree": 2, "disagree": 0}, "on_each_pair's_order": {"agree": 1, "disagree": 0}, "mean_difference": -0.235, "mean_absolute_difference_as_percent_of_the_mean_size": 25.4, "mean_absolute_difference_in_changes_between_members_as_percent_of_their_mean_size": 5.3}, "rev-vdW-DF2 against r²SCAN+rVV10": {"on_each_member's_sign": {"agree": 2, "disagree": 0}, "on_each_pair's_order": {"agree": 1, "disagree": 0}, "mean_difference": 0.07, "mean_absolute_difference_as_percent_of_the_mean_size": 7.6, "mean_absolute_difference_in_changes_between_members_as_percent_of_their_mean_size": 3.5}, "RPBE against r²SCAN+rVV10": {"on_each_member's_sign": {"agree": 1, "disagree": 1}, "on_each_pair's_order": {"agree": 1, "disagree": 0}, "mean_difference": 0.85, "mean_absolute_difference_as_percent_of_the_mean_size": 91.9, "mean_absolute_difference_in_changes_between_members_as_percent_of_their_mean_size": 10.5}}}]}